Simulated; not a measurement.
{"formula": "RuCd2H6", "space_group": "Fm-3m", "property": "refractive index and optical absorption", "method": {"name": "r²SCAN by independent particles, moved to HSE06's gap, without excitons, local fields, phonons or spin–orbit coupling", "program": "dft", "known_error": "In our tests on 54 crystals with direct gaps over 1.2 eV, it missed the refractive index measured below the gap by 3% on average, while Abbe numbers were about a quarter too high, and absorption near the edge was often only half the measured."}, "notes": ["If this gap lies between the filled and the empty d levels of Ru, excitations within that shell can absorb light far below it.", "The onsets share the error of HSE06's gap. In our tests on 13 compounds of Ru, Rh or Os without moments, to which it gave under 2.3 eV, HSE06's gap was always wider than the measured one, by 0.35 eV on average.", "Coordinates of k are in the reciprocal axes of the conventional cell.", "The remaining notes are on the crystal's structure and ground state.", "The gap in r²SCAN is typically 20 to 30% too narrow, by our tests."], "caution": "The crystal's structure or ground state is in some doubt; see the notes after the results.", "structure": {"cell": {"a": 6.875}, "sites": [["Ru", "4a", 0, 0, 0], ["Cd", "8c", 0.25, 0.25, 0.25], ["H", "24e", 0.2437, 0, 0]], "relaxed_in": "r²SCAN", "starting_structure": "a calculated one from the Alexandria database"}, "values": {"refractive_index_at_long_wavelengths": 2.45, "electronic_permittivity": 5.98, "refractive_index_at_589_nm": 2.54, "abbe_number": 22, "onset_of_direct_absorption_at_1_per_μm_eV": 4.33, "onset_above_band_gap_eV": 0.42, "onset_of_direct_absorption_at_10_per_μm_eV": 4.41, "direct_absorption_at_589_nm_per_μm": 0, "efficiency_of_an_ideal_solar_cell_0.5_μm_thick_by_direct_absorption_percent": 0.0}, "ground_state": {"method": "r²SCAN", "program": "dft", "energy_above_hull_meV_per_atom": 8, "magnetic_order": "none"}, "notes_on_the_results": {"notes": ["Every transition is moved up by 0.89 eV, which makes the least direct gap 4.18 eV, as in HSE06. The band gap in HSE06 is 3.92 eV, and without phonons nothing is absorbed between the two.", "The transition across r²SCAN's least direct gap, at a point near k = (0.67, 0, 0), is weak: its Kane energy 2|p|²/m is 0.08 eV, as a mean over polarisations. That is summed over the 2 transitions within about 0.03 eV of the lowest. The first transition at that point whose mean Kane energy is 1 eV or more lies 1.94 eV higher.", "Up to 11 eV, the mean ε₂, smoothed by 0.1 eV, has peaks of 13 at 6.5 eV and 10 at 8.4 eV.", "The remaining notes are on the crystal's structure and ground state.", "The crystal lies 8 meV per atom above another structure of this formula, one from our own calculations in space group R-3."]}, "run_times": {"this_property": ["HSE06 single point with band energies (9 atoms, 4×4×4 k-mesh, bands at 3 k-points): 8 s on 16 vCPUs (Intel Xeon).", "r²SCAN single point with independent-particle optics (9 atoms, 6×6×6 k-mesh, 58 bands, k·p interpolation between the k-points): 28 s on 4 vCPUs (Intel Xeon).", "r²SCAN single point with independent-particle optics (9 atoms, 6×6×6 k-mesh, 1 k-point for the optics, 19 empty bands): 7 s on 4 vCPUs (Intel Xeon).", "Together these used 4.5 vCPU-minutes."]}}